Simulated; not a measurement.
{"formula": "NaNpO4", "space_group": "Cmmm", "property": "spin–orbit splittings at the band edges", "method": {"name": "r²SCAN with spin–orbit coupling", "program": "dft", "known_error": "In our tests on 11 semiconductors with no atom heavier than tellurium, r²SCAN's split-off energies were typically 5% under the measured ones (in Carrier and Wei, arXiv:cond-mat/0403409), while its gaps are usually too narrow, and its spin splittings have had only one test against measurement (Sakano et al., arXiv:1205.3005)."}, "notes": ["The bands, and so the gap, were made self-consistent with spin–orbit coupling, with no atom moved.", "The crystal has an inversion, which with time reversal keeps every level twofold, so no band's spins are split.", "Coordinates of k are in the reciprocal axes of the conventional cell.", "The remaining notes are on the crystal's structure and ground state.", "Where empty 5f levels set the gap, that in r²SCAN can be far narrower than a hybrid functional's, and we haven't tested it against measurement.", "With spin–orbit coupling a gap in r²SCAN is usually too narrow, so it needn't be nearer the real one than the gap without."], "caution": "Some of these results are doubtful; see the notes after them.", "values": {"r²SCAN_gap_without_the_coupling_eV": 1.28, "r²SCAN_gap_with_the_coupling_eV": 0.94, "valence_top_at": "Γ", "conduction_bottom_at": "zone-boundary point k = (0, 1, 0)", "valence_spin_splitting_meV": 0, "valence_spin_splitting_coefficient_α_eV_Å": 0, "conduction_spin_splitting_meV": 0, "conduction_spin_splitting_coefficient_α_eV_Å": 0}, "structure": {"cell": {"a": 6.868, "b": 7.188, "c": 3.461}, "sites": [["Na", "2a", 0, 0, 0], ["Np", "2c", 0.5, 0, 0.5], ["O", "4h", 0.2353, 0, 0.5], ["O", "4i", 0, 0.3272, 0]], "relaxed_in": "r²SCAN", "starting_structure": "a calculated one from the Alexandria database"}, "ground_state": {"method": "r²SCAN", "program": "dft", "energy_above_hull_meV_per_atom": 68, "magnetic_order": "none"}, "notes_on_the_results": {"notes": ["Without the coupling, the valence edge at Γ has three levels within 945 meV. With it, the second pair of levels there lies 531 meV lower than the first, and the third 1.19 eV lower. The closest fit to one threefold level has a split-off energy of 600 meV. That doesn't count as a value, since levels so far apart may be unrelated, and fit by chance.", "Without the coupling, the conduction edge isn't a threefold level that lies clear of the other bands, so it gets no split-off energy."]}, "run_times": {"this_property": ["r²SCAN+SOC single point with band energies (6 atoms, 120 k-points, with a search for the band edges over many further k-points): 16 s on 16 vCPUs (AMD EPYC)."]}}